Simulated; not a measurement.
{"formula": "Cs2HgTaBr6", "space_group": "Pmmn", "property": "Bader charges", "method": {"name": "r²SCAN+rVV10, with Bader's analysis of the density", "program": "our DFT code", "known_error": "In our tests on over 100 crystals, our DFT code's and VASP's mean charges of an element differed by 0.01 e in the median, and by about 0.3 e at most, in perchlorates, where our DFT code's match a calculation with all the electrons."}, "notes": ["A Bader charge is not an oxidation state: in a salt it's usually smaller, and in an alloy it also counts how the atoms share the space.", "Our own script averages the atoms' charges, and gives any maximum of the density on a bond between two like atoms of a non-metal or metalloid to those atoms.", "The values leave out spin–orbit coupling.", "The remaining notes are on the crystal's structure and ground state.", "Without a U, the gap in r²SCAN+rVV10 of a compound with moments on an open d shell can be several times too narrow.", "The magnetic orders were compared without spin–orbit coupling, which is strong on Ta, and can change which is lowest.", "r²SCAN+rVV10 can choose the wrong magnetic order, or give one to a crystal that really has none."], "caution": "The crystal's structure or ground state is in some doubt; see the notes after the results.", "values": {"mean_charges_e": {"Cs": 0.87, "Hg": 0.0, "Ta": 2.06, "Br": -0.63}, "mean_basin_volumes_Å3": {"Cs": 39.0, "Hg": 43.0, "Ta": 13.5, "Br": 37.4}}, "structure": {"origin_choice": 2, "cell": {"a": 7.424, "b": 11.367, "c": 9.622}, "sites": [["Cs", "4e", 0.25, 0.0082, 0.1968], ["Hg", "2a", 0.25, 0.25, 0.6717], ["Ta", "2b", 0.25, 0.75, 0.8168], ["Br", "4e", 0.25, 0.5227, 0.8211], ["Br", "4f", 0.5078, 0.25, 0.371], ["Br", "4f", 0.5084, 0.25, 0.9899]], "relaxed_in": "r²SCAN+rVV10", "starting_structure": "a calculated one from the Alexandria database"}, "ground_state": {"method": "r²SCAN+rVV10", "program": "our DFT code", "energy_above_hull_meV_per_atom": 114, "magnetic_order": "antiferromagnetic", "kind_of_order_is_decided_in_this_method": false}, "notes_on_the_results": {"notes": ["The basins leave out 12% of the cell, where the density is under 0.001 electrons per bohr³.", "The remaining notes are on the crystal's structure and ground state.", "The magnetic order is undecided, since the lowest states are too close to rank with confidence. The spins lie 7.4 Å or more apart and hardly couple, so they would be paramagnetic at all but the lowest temperatures.", "The gap depends on the order: in r²SCAN+rVV10 and on the same k-points, another state, with a net moment of 1.0 μB per formula unit, has a gap that is 0.23 eV narrower."]}, "run_times": {"this_property": ["Our DFT code, r²SCAN+rVV10 single point with Bader charges (40 atoms, 32 k-points, spin-polarised): 3.9 min on 16 vCPUs (Intel Xeon)."]}}